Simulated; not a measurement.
{"formula": "LaMgPdGe2", "space_group": "I-4m2", "property": "plasma frequency and Fermi velocity", "method": {"name": "r²SCAN", "program": "The DFT code and BoltzTraP2 26.3.1", "known_error": "In our tests on 28 metals, its plasma frequencies missed the measured ones by 13% in the median and were mostly too high, most of all in the magnets Fe and FeSn, at 1.7 and 2.6 times the measured."}, "notes": ["BoltzTraP2 interpolated the bands from 187 irreducible k-points. The sums over the Fermi surface are at 300 K, without spin–orbit coupling. The plasma frequency is Drude's, unscreened. All electrons are taken to have one mean free path λ, which isn't calculated. Correlations that make electrons heavier are left out."], "values": {"plasma_frequency_eV": 3.85, "rms_fermi_velocity_1e5_m_per_s": 6.54, "resistivity_times_mean_free_path_1e-16_ohm_m2": 22.6, "lowest_plasma_frequency_eV": 3.42, "highest_plasma_frequency_eV": 4.05, "resistivity_times_mean_free_path_along_best_axis_1e-16_ohm_m2": 21.8, "resistivity_times_mean_free_path_along_worst_axis_1e-16_ohm_m2": 24.5}, "structure": {"cell": {"a": 4.265, "c": 11.148}, "sites": [["La", "2a", 0, 0, 0], ["Mg", "2c", 0, 0.5, 0.25], ["Pd", "2d", 0, 0.5, 0.75], ["Ge", "4e", 0, 0, 0.3882]], "relaxed_in": "r²SCAN", "starting_structure": "a calculated one from the Open Quantum Materials Database"}, "ground_state": {"method": "r²SCAN", "program": "dft", "energy_above_hull_meV_per_atom": 0, "magnetic_order": "none"}, "notes_on_the_results": {"notes": ["The plasma frequency is 4.05 eV in the ab plane and 3.42 along c, with a root mean square of 3.85. On their own k-mesh, these sums have 0.27 states per eV and atom at the Fermi level.", "The resistivity times λ is 21.8 × 10⁻¹⁶ Ω m² in the ab plane and 24.5 along c, with a harmonic mean of 22.6."]}, "run_times": {"this_property": ["r²SCAN single point with band energies, 3 runs (5 atoms, 512 k-points): from 18 s (bands at 187 k-points) to 36 s (bands at 320 k-points) on 4 vCPUs (AMD EPYC), summing to 74 s.", "BoltzTraP2, band interpolation and Boltzmann transport, 2 runs (5 atoms, 3 bands): 5 s (187 irreducible k-points) and 7 s (89 irreducible k-points) on 4 vCPUs (AMD EPYC).", "Together these used 5.7 vCPU-minutes."]}}